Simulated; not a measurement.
{"formula": "Ca3SnBr8", "space_group": "R-3m", "property": "effective masses", "method": {"name": "r²SCAN+rVV10 without spin–orbit coupling or phonons, as the bare bands' conductivity masses, averaged over each edge's carriers at 300 K", "program": "The DFT code and BoltzTraP2 26.3.1", "known_error": "We have no test on bands as narrow as its holes', whose masses depend strongly on the functional, and whose real carriers often hop as small polarons, while in our tests the electrons' masses of 12 semiconductors were 8% off HSE06's."}, "notes": ["A carrier's mass is the harmonic mean over directions.", "The distance to the next band is the least at one k-point, among the states within 0.1 eV of the edge.", "Spin–orbit coupling on its heavy atoms can change the masses markedly.", "Values are capped at 50 mₑ. A heavier mass is only rough, and the interpolation's noise can make it far too light.", "Coordinates of k are in the reciprocal axes of the conventional cell.", "The remaining notes are on the crystal's structure and ground state.", "The gap of a halide in r²SCAN+rVV10 is typically 25 to 35% too narrow, by our tests."], "structure": {"cell": {"a": 4.239, "c": 75.363}, "sites": [["Ca", "3a", 0, 0, 0], ["Ca", "6c", 0, 0, 0.0827], ["Sn", "3b", 0, 0, 0.5], ["Br", "6c", 0, 0, 0.1893], ["Br", "6c", 0, 0, 0.2713], ["Br", "6c", 0, 0, 0.3539], ["Br", "6c", 0, 0, 0.4366]], "relaxed_in": "r²SCAN+rVV10", "starting_structure": "a calculated one, made by putting other elements into a structure from the Materials Project or the Crystallography Open Database and relaxing it with the learned potential PET-OMat"}, "values": {"electron_mass_mₑ": 0.51, "electron_masses_by_direction_mₑ": {"in the ab plane": 0.34, "along c": "over 50"}, "electron_density_of_states_mass_mₑ": 0.68, "effective_density_of_conduction_states_at_300_K_per_cm3": 1.4e+19, "conduction_bottom_at": "zone-boundary point k = (0, 0, 1.5)", "distance_to_the_next_conduction_band_eV": 1.31, "hole_mass_mₑ": 3.0, "hole_masses_by_direction_mₑ": {"in the ab plane": 2.0, "along c": "over 50"}, "hole_density_of_states_mass_mₑ": 8.6, "effective_density_of_valence_states_at_300_K_per_cm3": 6.3e+20, "valence_top_at": "near k = (0.33, 0.33, 1.29)", "distance_to_the_next_valence_band_eV": 1.0}, "ground_state": {"method": "r²SCAN+rVV10", "program": "dft", "energy_above_hull_meV_per_atom": 14, "magnetic_order": "none"}, "notes_on_the_results": {"notes": ["Electrons, whose edge lies at the zone-boundary point k = (0, 0, 1.5): 0.34 mₑ in the ab plane and over 420 along c, with a harmonic mean of 0.51. Their density-of-states mass, with all bands and valleys, is 0.68 mₑ. At the edge's own wavevector, the next band lies 1.47 eV higher. Among the states within 0.1 eV of the edge, that vertical distance falls to about 1.31 eV.", "Holes, whose edge lies at a point near k = (0.33, 0.33, 1.29): 2.03 mₑ in the ab plane and over 100000 along c, with a harmonic mean of 3.04. Their density-of-states mass, with all bands and valleys, is 8.58 mₑ. At the edge's own wavevector, the next band lies 1.72 eV lower. Among the states within 0.1 eV of the edge, that vertical distance falls to about 1.00 eV."]}, "run_times": {"this_property": ["r²SCAN+rVV10 single point with band energies, 2 runs (12 atoms, 49 k-points): 16 s (bands at 2 k-points) and 20 s (bands at 21 k-points) on 4 vCPUs (Intel Xeon).", "r²SCAN+rVV10 single point with band energies, 4 runs (12 atoms, 49 k-points): from 13 s to 42 s (both of those: bands at 320 k-points) on 16 vCPUs, summing to 96 s.", "BoltzTraP2, band interpolation and Boltzmann transport (12 atoms, 2 bands, 261 irreducible k-points): 4 s on 4 vCPUs (AMD EPYC).", "Together these used 28 vCPU-minutes."]}}